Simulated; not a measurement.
{"formula": "NaNpOsO6", "space_group": "P-31c", "property": "effective masses", "method": {"name": "r²SCAN without spin–orbit coupling or phonons, as the bare bands' conductivity masses, averaged over each edge's carriers at 300 K", "program": "The DFT code and BoltzTraP2 26.3.1", "known_error": "We have no test on magnets or on bands as narrow as its electrons', whose masses depend strongly on the functional, and whose real carriers often hop as small polarons."}, "notes": ["A carrier's mass is the harmonic mean over directions.", "The distance to the next band is the least at one k-point, among the states within 0.1 eV of the edge.", "The moments are held in their order, which a real crystal may have lost at 300 K. Another order, even of nearly the same energy, can halve or double a heavy mass.", "Values are capped at 50 mₑ. A heavier mass is only rough, and the interpolation's noise can make it far too light.", "In reality an actinide's 5f bands are much changed by spin–orbit coupling and by correlation, which are left out, so the figures for any edge that is made of them are only a rough guide.", "Coordinates of k are in the reciprocal axes of the conventional cell.", "The remaining notes are on the crystal's structure and ground state.", "A partly filled 5f shell has several states in r²SCAN, and a calculation can end in one that is up to 0.1 eV per atom above the lowest, with another gap and another ranking of the magnetic orders.", "The ground state's moments on neptunium are the spins alone, without the orbital moments that spin–orbit coupling brings. The real moments on neptunium, and their order, may be quite different, or they may vanish.", "r²SCAN puts the filled 5f levels of neptunium too high and the empty ones too low, so the real gap may be much wider than r²SCAN's, as it was by 1.5 to 2 eV in our tests of three dioxides.", "The magnetic orders were compared without spin–orbit coupling, which is strong on Os, and can change which is lowest.", "r²SCAN can choose the wrong magnetic order, or give one to a crystal that really has none."], "caution": "Some of these results are doubtful; see the notes after them.", "values": {"electron_mass_mₑ": 9.5, "electron_masses_by_direction_mₑ": {"in the ab plane": 6.3, "along c": "over 50"}, "electron_density_of_states_mass_mₑ": 16, "effective_density_of_conduction_states_at_300_K_per_cm3": 1.6e+21, "conduction_bottom_at": "M", "distance_to_the_next_conduction_band_of_its_spin_eV": 0.06, "hole_mass_mₑ": 2.7, "hole_masses_by_direction_mₑ": {"in the ab plane": 1.8, "along c": "over 50"}, "hole_density_of_states_mass_mₑ": 6.0, "effective_density_of_valence_states_at_300_K_per_cm3": 3.7e+20, "valence_top_at": "A", "distance_to_the_next_valence_band_of_its_spin_eV": 0.0}, "structure": {"cell": {"a": 5.371, "c": 9.933}, "sites": [["Na", "2b", 0, 0, 0], ["Np", "2c", "1/3", "2/3", 0.25], ["Os", "2d", "2/3", "1/3", 0.25], ["O", "12i", 0.0179, 0.3708, 0.6437]], "relaxed_in": "r²SCAN", "starting_structure": "a calculated one from the Alexandria database"}, "ground_state": {"method": "r²SCAN", "program": "dft", "energy_above_hull_meV_per_atom": 66, "magnetic_order": "antiferromagnetic", "kind_of_order_is_decided_in_this_method": false}, "notes_on_the_results": {"notes": ["Electrons, whose edge lies at M: 6.32 mₑ in the ab plane and 5700 along c, with a harmonic mean of 9.47. Their density-of-states mass, with all bands and valleys, is 16.2 mₑ. At the edge's own wavevector, the next band of its spin lies 0.37 eV higher. Among the states within 0.1 eV of the edge, that vertical distance falls to about 0.06 eV.", "Holes, whose edge lies at A: 1.81 mₑ in the ab plane and 7500 along c, with a harmonic mean of 2.71. Their density-of-states mass, with all bands and valleys, is 6.00 mₑ. Two bands of one spin meet at the edge, to within 5 meV.", "HSE06 puts the conduction bottom near k = (0.65, −0.33, 0.08), so the electrons' masses may differ from these.", "The gap of these bands, 0.71 eV, is well under HSE06's, 1.89, so their edges may be other states than the real ones, or have other shapes.", "The remaining notes are on the crystal's structure and ground state.", "The magnetic order is undecided, since the lowest states are too close to rank with confidence.", "The gap depends on the order: in r²SCAN and on the same k-points, another state, with a net moment of 4.0 μB per formula unit, has a gap that is 0.06 eV narrower."]}, "run_times": {"this_property": ["r²SCAN single point with band energies, 5 runs (18 atoms, 192 k-points, spin-polarised): from 44 s (bands at 1 k-point) to 3.5 min (bands at 320 k-points) on 16 vCPUs (Intel Xeon), summing to 11 min.", "BoltzTraP2, band interpolation and Boltzmann transport (18 atoms, 12 bands, 217 irreducible k-points): 6 s on 4 vCPUs (AMD EPYC).", "Together these used 2.9 vCPU-hours."]}}